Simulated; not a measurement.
{"fragment": "HCO", "formula": "CHO", "covered_by": "CH2CHCH2*, 3 in the cell, or 3.0 a nm²", "face": "Rh(111)", "about": "Part of a network of reactions for the thermal atomic layer deposition of Rh on itself. The slab was cut from the crystal at rev-vdW-DF2's lattice (a = 3.811 Å), and is 6.6 Å thick, with its lowest 50% of atoms held. In rev-vdW-DF2's tests of this slab with Cl, CO and an adatom, a finer k-mesh than the energies' moved an energy of adsorption by up to 0.01 eV (0.6%), a wider cell (where the site was the same) by 0.04 eV (2.1%), and more held layers by 0.06 eV (3.0%), where the percentages are of those energies' mean size. The clean slab has no moment in rev-vdW-DF2, but r²SCAN+rVV10 has a magnetic state that is 3 meV an atom lower, which isn't used.", "method": "Plane-wave PAW DFT in our DFT code. rev-vdW-DF2 made the structures and vibrations, from starts that learned potentials proposed, and r²SCAN+rVV10, optB88-vdW and RPBE are single points on those structures. optB88-vdW is close kin to rev-vdW-DF2, so their agreement shows little. RPBE has no dispersion, so it binds large fragments too weakly, to the slab and to each other. A star marks what is adsorbed. Energies are electronic, with no zero-point energy unless they say so. PET-MAD ran with D3 dispersion. The slab is Rh64, with its lowest 32 atoms held, in a cell of 1.01 nm² by 22.5 Å, with a dipole correction. Its k-mesh is 2×2 shifted for structures and 3×3 shifted for energies, which are extrapolated from a Gaussian smearing of 0.2 eV. Each energy had a search for lower electronic states. rev-vdW-DF2's also tested for a magnet, and the other methods have spin only where it found one. In a bond or a structure the slab's atoms are marked (s) and the layer's (l), and z is from the slab's highest atom under the layer alone. Atoms count as bonded within 1.22 times the sum of their covalent radii plus 0.1 Å, and hollows of different stacking aren't told apart. Wavenumbers are with the slab held still, so by the reduced mass the stretch of a bond to one of its atoms is too low, by up to about half where that atom is much the lighter. The layer is held still too, so the stretch of a heavy atom's bond to one of its light atoms can be several times too low. The layer's copies are spectators, and whatever the equation names is added to them. Every structure has that same count, which stay whole on the slab but are arranged anew, and its energy is taken against the layer alone, as its own search arranged it, which needn't be the lowest way. What is added can squeeze the spectators into the rest of a small cell, which can cost more than on a wide face at this coverage. Only a metal atom that is added, bare or in a complex, may bond to spectators, and not if one of its ligands is their like. Any other bond to one counts as another species, and so as another step. Whether such a layer would form, or last at a process's temperature, isn't tested here.", "the_layer_alone_in_rev-vdW-DF2": {"copies_by_their_bonds": {"C to 1 Rh (×3)": 3}}, "known_errors": ["Against 9 binding energies of H, O and small molecules on Ru, Rh and Ir, derived from measurements, the mean absolute error was 0.33 eV (29% of the mean size) in rev-vdW-DF2, 0.49 (43%) in r²SCAN+rVV10, 0.33 (29%) in optB88-vdW and 0.29 (25%) in RPBE. In rev-vdW-DF2, all of them were too strong. RPBE's error is mostly that of NH₃ and two alkanes, which it binds too weakly or not at all. In rev-vdW-DF2, 7 differences between them of over 0.2 eV (0.61 on average) were 25% off, and 100% had the right sign. So rev-vdW-DF2 missed our pass mark (0.2 eV and 25%, with differences under 50% off and 85% right in sign). Trends between faces are barely tested. No measured case had a halogen, a precursor or a large ligand, or was on Mo or a compound.", "That check is of clean faces. Among spectators only two values were checked, water's binding among O on Ru and CO's barrier to burning among O on Rh (with 0.44 of a layer, against the measured 0.5), and the mean absolute error was 0.18 eV (20% of the mean size) in rev-vdW-DF2, 0.33 (37%) in r²SCAN+rVV10, 0.18 (21%) in optB88-vdW and 0.27 (30%) in RPBE. These are too few for a pass.", "A lower arrangement may exist. A fragment that is no step's reactant has seldom had such a start.", "Of 161 random states and tops on covered faces, a search twice as long from another seed found one lower by over 0.1 eV for 29 (18%), by 1.12 eV at most, and only a higher one for 25. It found one for 1 of the 2 that had none.", "In 14 random cases with no spin in the narrower cells, VASP's r²SCAN+rVV10 gave the saddles' heights over their two ends within 0.008 eV of this program's on average (1.0% of their mean size), and 0.04 eV at worst."], "search": "The learned potential PET-MAD relaxed 72 starts, and then 48 changes to the lowest. Some were set aside, as it broke up (11 starts); it bonded to a spectator (8 starts). Another learned potential relaxed the lowest again. DFT relaxed 5 of the proposed structures.", "reaction": "CH4(g) + H2O(g) → HCO* + 2.5 H2(g)", "its_energy_eV": {"covered": {"rev-vdW-DF2": 1.15, "r²SCAN+rVV10": 1.2, "optB88-vdW": 1.12, "RPBE": 2.14, "range": "1.02 eV, 73% of their mean size (0.08 eV without RPBE)", "signs": "agree"}}, "in_rev-vdW-DF2": {"bonded": "C to 2 Rh; O to 1 Rh", "bonds_to_the_slab_Å": {"C1–Rh(s)": [2.06, 2.08], "O3–Rh(s)": [2.09]}, "own_bonds_Å": {"C1–H2": 1.11, "C1–O3": 1.3}, "bader_charge_e": -0.47, "bader_charges_e": {"C1": 0.49, "H2": 0.05, "O3": -1.01}, "work_function_eV": {"the_layer_alone": 4.13, "with_it": 4.26}, "wavenumbers_cm-1": "182 221 287 350 509 655 1157 1192 2829", "to_the_nearest_spectators_Å": ["O3–H(l) 2.43", "O3–H(l) 2.65", "O3–H(l) 3.01"], "structure_Å": "C1 0.00 0.00 1.42; H2 -0.63 0.38 2.25; O3 1.07 -0.65 1.79; Rh(s) -0.99 -0.97 -0.13; Rh(s) 0.35 1.34 -0.11; Rh(s) 1.74 -1.02 -0.15; H(l) 2.40 -2.56 2.48; H(l) 3.64 -0.88 2.39; H(l) -0.58 -3.14 2.15"}, "notes": ["So that value says nothing of the layer's effect, and isn't given."], "run_times": ["a search for a fragment's layers with the learned potential PET-MAD (136 atoms): 3,012 s on 16 vCPUs (AMD EPYC).", "anneals by molecular dynamics, and relaxations with a learned potential, and not DFT (88 atoms): 107 s on one shared H100.", "relaxations with a learned potential, and not DFT, 2 runs (88 to 91 atoms): 1 to 2 s each on one shared H100.", "rev-vdW-DF2 relaxation of a slab in our DFT code, 10 runs (88 to 91 atoms): 63 to 235 s each on 16 vCPUs (AMD EPYC, Intel Xeon).", "rev-vdW-DF2 single point on a slab in our DFT code, with a search for lower electronic states, 4 runs (88 to 91 atoms): 24 to 533 s each on 16 vCPUs (AMD EPYC, Intel Xeon).", "a search for a fragment's poses with the learned potential PET-MAD (67 atoms): 134 s on 16 vCPUs (AMD EPYC).", "a search for a fragment's poses among spectators with the learned potential PET-MAD (91 atoms): 512 s on 16 vCPUs (AMD EPYC).", "r²SCAN+rVV10 single point on a slab in our DFT code, with a search for lower electronic states, 2 runs (88 to 91 atoms): 127 to 526 s each on 16 vCPUs (AMD EPYC, Intel Xeon).", "optB88-vdW single point on a slab in our DFT code, with a search for lower electronic states, 2 runs (88 to 91 atoms): 74 s each on 16 vCPUs (AMD EPYC).", "RPBE single point on a slab in our DFT code, with a search for lower electronic states, 2 runs (88 to 91 atoms): 41 to 124 s each on 16 vCPUs (AMD EPYC, Intel Xeon).", "rev-vdW-DF2 force constants of an adsorbate by finite differences in our DFT code (91 atoms): 442 s on 16 vCPUs (Intel Xeon)."]}